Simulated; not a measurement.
{"formula": "Ba3Nb5O15", "space_group": "P4/mbm", "property": "surface energy and work function", "of": {"face": "(1 0 1)", "termination": "O (out of NbO2), with Nb (out of NbO2) at 0.55 Å, 2 O (out of NbO2) at 0.83 Å, BaO2 at 1.05 Å, NbO (out of NbO2) at 1.35 Å, BaNbO3 at 1.64 Å and NbO2 at 1.92 Å beneath it as cut"}, "method": {"name": "r²SCAN on a slab", "program": "dft", "known_error": "In our r²SCAN tests, work functions were 0.2 eV too low on average and up to 0.7 (37 faces of 16 crystals), and five elements' mean surface energies within 21% of measurement; compounds' are untested."}, "notes": ["The surface stress is rough: in our test on one face of a metal, it went from 0.8 to 1.9 N/m with the mesh and the thickness.", "The cut isn't flat, but goes round some atoms.", "The slab is bare and stoichiometric. A learned potential (PET-OMat) chose its cut and starting positions, from which r²SCAN relaxed it, with its middle held. A reconstruction may have been missed, and no other thickness was tried."], "caution": "Some of these results are doubtful; see the notes after them.", "structure": {"cell": {"a": 12.644, "c": 3.987}, "sites": [["Ba", "2a", 0, 0, 0], ["Ba", "4g", 0.169, 0.669, 0], ["Nb", "2c", 0, 0.5, 0.5], ["Nb", "8j", 0.0772, 0.2132, 0.5], ["O", "2d", 0, 0.5, 0], ["O", "4h", 0.2805, 0.7805, 0.5], ["O", "8i", 0.0779, 0.2087, 0], ["O", "8j", 0.0071, 0.6565, 0.5], ["O", "8j", 0.0687, 0.8601, 0.5]], "relaxed_in": "r²SCAN", "starting_structure": "a calculated one from the Materials Project", "slab": {"atoms": 138, "thickness_A": 11.4, "surface_cell": {"a": 12.64, "b": 13.26, "gamma": 90.0}}}, "values": {"surface_energy_J_per_m2": 1.03, "work_function_eV": 2.89, "tensile_surface_stress_averaged_over_directions_N_per_m": 1.0, "outer_atoms_move_out_from_slab_middle_A": {"O": 0.36}}, "ground_state": {"method": "r²SCAN", "program": "dft", "energy_above_hull_meV_per_atom": 1, "magnetic_order": "none"}, "notes_on_the_results": {"notes": ["Relaxing moves O atoms by up to 1.5 Å, so the values are of a face that has rearranged, and may no longer end as it was cut.", "The cut breaks 13.1 Ba–O (2.80 to 3.24 Å) and 8.4 Nb–O (1.99 to 2.06 Å) bonds per nm², besides 4.8 Ba–O (3.38 Å) contacts, for the two new faces together.", "The remaining notes are on the crystal's structure and ground state.", "The ground state's Fermi level lies about 0.5 eV above a gap of about 2.3 eV, with 2 electrons between them for every 46 atoms. A functional without exact exchange, or a high symmetry, can spread out a carrier that the real crystal traps."]}, "run_times": {"this_property": ["The learned potential PET-OMat, first guess at the structure, which DFT may not use (46 atoms): 9 s on 4 vCPUs (AMD EPYC).", "The learned potential PET-OMat, screening and relaxations of candidate slabs, 5 runs: from 5 s (at most 112 atoms) to 14 min (at most 200 atoms, 5 faces) on 16 vCPUs, summing to 25 min.", "r²SCAN relaxation in a fixed cell, 3 runs (cell with vacuum): from 5.8 min (46 atoms, 30 k-points, 8 steps) to 3.0 h (138 atoms, 9 k-points, 21 steps) on 16 vCPUs (AMD EPYC), summing to 4.0 h.", "r²SCAN single point, 6 runs: from 88 s (46 atoms, 448 k-points) to 53 min (138 atoms, 25 k-points, cell with vacuum) on 16 vCPUs, summing to 77 min.", "Together these used 91 vCPU-hours.", "These runs were for 3 cuts of its faces together."]}}